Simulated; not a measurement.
{"formula": "Pr2MoB2O9", "space_group": "P-1", "property": "point defect", "of": {"defect": "F on O's site", "site": ["O", "2i", 0.3595, 0.0552, 0.378]}, "method": {"name": "HSE06 supercell at one k-point, with the atoms held where r²SCAN left them after a search in PBEsol, and corrected for its size", "program": "VASP 6.6.1, with our DFT code for the band gap and the permittivities, and pydefect 0.10.1 for the correction"}, "notes": ["Only the nearest neighbours are listed, so longer bonds may be left out.", "In such a compound of Mo, HSE06's gap may be too wide as well as too narrow, and the levels' depths err with it.", "The remaining notes are on the crystal's structure and ground state.", "Pr is calculated as trivalent, with its 4f electrons held in the core, so their moment and levels are left out. Its PAW file is pslibrary's, regenerated with an added f projector that was set by agreement with VASP.", "Pr's filled 4f level can really lie above the anions' bands, and narrow the gap greatly.", "The gap in r²SCAN is usually too narrow, unless a real 4f level lies inside it."], "caution": "Some of these results are doubtful; see the notes after them.", "values": {"host_band_gap_eV": 4.73, "stable_charges": [1, 0], "transition_levels": [{"charges": "+1/0", "above_valence_band_eV": 3.21, "below_conduction_band_eV": 1.52}]}, "structure": {"cell": {"a": 5.311, "b": 7.036, "c": 10.633, "alpha": 74.89, "beta": 76.24, "gamma": 73.38}, "sites": [["Pr", "2i", 0.1304, 0.4204, 0.3145], ["Pr", "2i", 0.3449, 0.2948, 0.9519], ["Mo", "2i", 0.4666, 0.7905, 0.4193], ["B", "2i", 0.0425, 0.9114, 0.1369], ["B", "2i", 0.2386, 0.7483, 0.8443], ["O", "2i", 0.0248, 0.7182, 0.1448], ["O", "2i", 0.0471, 0.6444, 0.8599], ["O", "2i", 0.1904, 0.9569, 0.8151], ["O", "2i", 0.1925, 0.3165, 0.5567], ["O", "2i", 0.2663, 0.9754, 0.0765], ["O", "2i", 0.2677, 0.7093, 0.5697], ["O", "2i", 0.3595, 0.0552, 0.378], ["O", "2i", 0.4211, 0.6729, 0.2993], ["O", "2i", 0.4897, 0.6366, 0.8656]], "relaxed_in": "r²SCAN", "starting_structure": "a measured one from the Crystallography Open Database"}, "ground_state": {"method": "r²SCAN", "program": "our DFT code", "energy_above_hull_meV_per_atom": 0, "magnetic_order_without_4f_moments": "none"}, "notes_on_the_results": {"notes": ["Charges from +1 to −1 were calculated, in a supercell of 84 atoms whose images lie 10.0 Å apart. There, at one mean-value k-point, away from Γ, VASP relaxed twelve defect structures with PBEsol, and then, with r²SCAN, the best at each charge that the defect held. A relaxation stops, often at its first step in the second functional, once it is predicted to gain under 4 meV more in the first or 8 meV in the second, and that gain is counted. One that runs out of steps may have up to 50 meV left. The size correction (after Kumagai and Oba) uses a static permittivity of 9.6 to 11.4 by axis. Of three sites it is on the one that is lowest at a charge of +1, by 0.35 and 0.82 eV in PBEsol. Its other charges were started only there, and on another site its levels may differ. Of the nine sites that O has, only three were calculated.", "VASP then ran HSE06 on three of the defect's structures and on the perfect cell, with the atoms held. Those are the states that were stable in r²SCAN or might become so, and the hybrid hasn't tested any other charge. The valence-band top is the perfect cell's highest level, moved by r²SCAN's step from its k-point to the true top, and the gap of 4.7 eV is HSE06's by our DFT code. The 4f electrons of Pr are held in the core, so any band edge, level or trapping that they would bring is left out.", "As the Fermi level rises through the gap, the defect's charge goes from +1 to 0. (+1/0) lies 3.21 eV above the valence-band top and 1.52 eV below the conduction-band bottom. No negative state was found to be stable in the gap (though the crossing (0/−1) lies only 0.34 eV inside the conduction band).", "Counting from the valence-band top, the study from r²SCAN's energies, in the same gap, has (+1/0) at 3.32 eV.", "At a charge of +1, it has 1 Mo at 1.93 Å and 1 Pr at 2.47 Å, where O had 1 Mo at 1.75 Å and 1 Pr at 2.50 Å. At a charge of 0, with one unpaired electron and 83% of the atoms' spin on one Mo, it has 1 Mo at 1.97 Å and 1 Pr at 2.43 Å, where O had 1 Mo at 1.75 Å and 1 Pr at 2.50 Å, and lies 0.4 Å off the site.", "At a charge of −1, HSE06 leaves a force of 1.0 eV/Å, net of any in the perfect cell, on an atom of a localised state that misses being stable by 0.34 eV, so that state might gain up to some tenths of an eV by relaxing."], "on_the_method": {"known_error": "Twenty donors' levels were 0.13 eV from measured ones on average, but the eight deeper than 0.1 eV were 0.3 off and the worst 1.2."}}, "run_times": {"this_property": ["Our DFT code, r²SCAN single point (28 atoms, 24 k-points): 22 s on 4 vCPUs (AMD EPYC).", "Our DFT code, HSE06 single point with band energies (28 atoms, 18 k-points, bands at 5 k-points): 2.9 min on 16 vCPUs (AMD EPYC).", "Our DFT code, r²SCAN single point with band energies (28 atoms, 64 k-points, bands at 4 k-points): 13 s on 16 vCPUs (AMD EPYC).", "Our DFT code, r²SCAN DFPT Γ-point phonons, permittivity and Born charges with their ground state (28 atoms, 24 k-points): 31 min on 16 vCPUs (AMD EPYC).", "pydefect, finite-size charge corrections, 13 runs: 2 to 3 s each on 4 vCPUs, summing to 32 s.", "Its runs, timed or not, include those on the perfect crystal, and the semilocal search for the defect's structures."]}}